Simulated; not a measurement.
{"material": "I4₁md NbAs(101) on P2₁/m TaSe₃(10-1)", "family": "joints between two conductors", "design": {"substrate": "TaSe3", "film": "NbAs", "fit": 1}, "method": "One abrupt interface between two stoichiometric slabs in vacuum, at 0 K, with the film strained to the substrate. Indices are on the axes of each space group's standard setting. Each crystal was relaxed beforehand in r²SCAN+rVV10 in VASP. The learned potential PET-MAD ranked its faces and endings, and with D3 chose the arrangement, and but for magnetic metals and some other magnets set the film's thinning and inner displacements and each slab's far face, which DFT holds as they are. r²SCAN+rVV10 in our DFT code (PAW, 480 eV, dipole correction) relaxed up to 6 Å on each side of the interface, and the same atoms of each slab alone, for up to three pairs of endings. The values are those of the pair with the highest work of separation less the cost of its two cuts, which is the potential's less what the bare slabs gain in DFT.", "check_against_measurements": {"summary": "The works were compared with published values for 30 pairs. The 6 pairs of solid elements, whose values rest on estimated surface energies, were 0.27 J/m² off (root mean square), but the 24 of a metal on a carbide, nitride or boride, mostly measured as liquid drops and then raised by 28% (the median by which the solid metals' calculated surface energies exceed their liquids' measured surface tensions), were 1.3 J/m² too high on average, and their differences hardly beat predicting none (1.15 against 1.26 J/m²). The work functions of 41 faces, nearly all of elements, were 0.31 eV off, and 0.11 eV too low on average. Works between other compounds, and the distance, are unchecked. About a fifth of the library was added after this comparison: most of its magnets, ordered alloys and semimetals, every crystal of over 24 atoms, and those with Pr, Nd or a noble gas.", "properties": {"work of separation": {"bar": "missed, with an error in a change of 1.18 J/m², against a bar of 0.45 and 1.44 for predicting no change", "least_change_taken_as_resolved": "1.45 J/m²"}, "contact potential": {"bar": "missed, with an error in a change of 0.41 eV, against a bar of 0.30 and 0.82 for predicting no change", "least_change_taken_as_resolved": "0.45 eV"}}}, "warnings": ["Nothing tests how far the two crystals would react in time, or whether this interface could be grown. Other faces, endings or oxygen contents can give very different values."], "caution": "Some of these results are doubtful; see the notes after them.", "substrate": {"formula": "TaSe3", "space_group": "P2_1/m", "lattice_lengths_A": [9.876, 3.516, 10.539], "face": "(10-1)", "cells_in_the_ending": 1, "outer_planes_before_relaxing": "Se, Se at 0.4 Å, Se at 1.1 Å, Ta at 1.7 Å", "on_the_relaxed_bare_face": "each element's outermost atom lies at a depth of 0.0 Å for Se and 1.6 Å for Ta", "bare_work_function_eV": 5.24}, "film": {"formula": "NbAs", "space_group": "I4_1md", "lattice_lengths_A": [3.454, 3.454, 11.718], "face": "(101)", "cells_in_the_ending": 1, "outer_planes_before_relaxing": "As, Nb at 0.6 Å, Nb at 1.4 Å, As at 2.5 Å", "on_the_relaxed_bare_face": "each element's outermost atom lies at a depth of 0.0 Å for As and 0.6 Å for Nb", "note": "The lattice lengths are the unstrained crystal's, and the bare levels the strained film's.", "bare_work_function_eV": 4.47}, "fit": "2 cells of NbAs(101) on 1 of TaSe₃(10-1), with [010] along [010], in 42.9 Å² and 64 atoms; the film is strained by +1.8% and −0.1% in the plane and −0.7% along its normal", "values": {"work_of_separation_J_per_m2": 1.44, "shortest_distance_across_A": 2.56, "contact_potential_eV": -0.77}, "standard_errors": {}, "definitions": {"work_of_separation_J_per_m2": "The energy to part the interface into two relaxed slabs, with the film still strained.", "shortest_distance_across_A": "The shortest distance between an atom of the substrate and one of the film.", "contact_potential_eV": "The film's work function less the substrate's, on the bare faces that join."}, "search": ["the learned potential PET-MAD, with D3's dispersion, relaxed 32 placings of 2 pairs of endings, and has a work of separation of 1.80 J/m² for this one", "TaSe₃ ends, before relaxing and in one cell of its face, in Se, Se at 0.4 Å, Se at 1.1 Å, Ta at 1.7 Å", "NbAs ends, before relaxing and in one cell of its face, in As, Nb at 0.6 Å, Nb at 1.4 Å, As at 2.5 Å"], "other_endings": [], "bonding": "shortest distance across 2.56 Å (Nb–Se, the film's atom first); contacts within 1.17 times their covalent radii and 0.7 Å of both atoms' shortest: Nb–Se 9.3 per nm² at 2.56–2.61 Å, As–Se 2.3 per nm² at 2.76 Å, As–Ta 2.3 per nm² at 2.85 Å", "structure": {"cell_A": [[3.516, 0.0, 0.0], [0.0, 12.207, 0.0], [0.0, 0.0, 43.2]], "symbols": "Se Se Se Ta Se Se Ta Se Se Ta Se Se Ta Se Se Se Se Se Se Ta Se Se Ta Se Se Ta Se Se Ta Se Se Se As Nb Nb As As Nb Nb As As Nb Nb As As Nb Nb As As Nb Nb As As Nb Nb As As Nb Nb As As Nb Nb As", "substrate_atoms": 32, "positions_from_the_learned_potential_A": [[2.64, 11.78, 7.25], [2.64, 9.27, 7.69], [2.64, 6.7, 8.41], [0.88, 10.83, 8.94], [0.88, 1.33, 9.35], [2.64, 4.01, 9.42], [0.88, 5.84, 10.17], [0.88, 8.64, 10.57], [2.64, 11.32, 10.86], [2.64, 1.89, 11.26], [0.88, 3.72, 12.03], [2.63, 6.42, 12.07], [2.64, 9.12, 12.51], [0.88, 1.04, 13.03], [0.88, 10.68, 13.74], [0.88, 8.14, 14.17], [2.64, 5.17, 15.43], [2.64, 2.63, 15.86], [2.64, 0.07, 16.57], [0.88, 4.19, 17.09], [0.88, 6.89, 17.42], [2.63, 9.63, 17.49], [0.88, 11.44, 18.34], [0.88, 1.98, 18.82], [2.64, 4.64, 19.03], [2.64, 7.48, 19.3], [0.88, 9.29, 20.0], [2.63, 11.94, 20.29], [2.64, 2.29, 20.79], [0.88, 6.61, 21.0], [0.89, 3.84, 21.84], [0.9, 10.53, 22.84], [2.64, 0.78, 35.95], [2.66, 2.94, 34.69], [0.9, 0.31, 34.02], [0.9, 4.47, 33.5], [2.65, 1.65, 32.57], [2.66, 4.06, 31.53], [0.9, 1.23, 30.69], [0.9, 5.45, 30.15], [2.66, 2.64, 29.32], [2.66, 5.02, 28.24], [0.9, 2.19, 27.41], [2.66, 0.32, 26.82], [2.66, 3.6, 26.03], [0.9, 12.08, 24.88], [0.9, 3.01, 24.21], [2.66, 1.23, 23.37], [0.88, 6.89, 35.95], [0.9, 9.04, 34.69], [2.66, 6.41, 34.02], [2.66, 10.58, 33.5], [0.9, 7.75, 32.57], [0.9, 10.16, 31.53], [2.66, 7.33, 30.69], [2.66, 11.55, 30.15], [0.9, 8.75, 29.32], [0.9, 11.15, 28.24], [2.66, 8.3, 27.42], [0.9, 6.42, 26.89], [0.9, 9.73, 26.08], [2.66, 5.99, 25.0], [2.66, 9.18, 24.22], [0.9, 7.3, 23.65]], "relaxed_positions_A": [[2.64, 11.78, 7.25], [2.64, 9.27, 7.69], [2.64, 6.7, 8.41], [0.88, 10.83, 8.94], [0.88, 1.33, 9.35], [2.64, 4.01, 9.42], [0.88, 5.84, 10.17], [0.88, 8.64, 10.57], [2.64, 11.32, 10.86], [2.64, 1.89, 11.26], [0.88, 3.72, 12.03], [2.63, 6.42, 12.07], [2.64, 9.12, 12.51], [0.88, 1.04, 13.03], [0.88, 10.68, 13.74], [0.88, 8.14, 14.17], [2.64, 5.17, 15.43], [2.64, 2.63, 15.86], [2.64, 0.07, 16.57], [0.88, 4.19, 17.09], [0.88, 6.88, 17.43], [2.64, 9.61, 17.5], [0.88, 11.43, 18.32], [0.88, 1.97, 18.81], [2.64, 4.66, 19.03], [2.64, 7.46, 19.29], [0.88, 9.25, 20.01], [2.64, 11.92, 20.3], [2.64, 2.29, 20.78], [0.88, 6.63, 21.06], [0.88, 3.81, 21.82], [0.9, 10.56, 22.85], [2.64, 0.75, 36.0], [2.66, 2.91, 34.74], [0.9, 0.28, 34.06], [0.9, 4.44, 33.54], [2.66, 1.62, 32.61], [2.66, 4.03, 31.58], [0.9, 1.19, 30.73], [0.9, 5.42, 30.19], [2.66, 2.61, 29.36], [2.66, 4.97, 28.28], [0.9, 2.17, 27.46], [2.66, 0.3, 26.86], [2.66, 3.55, 26.06], [0.9, 12.07, 24.92], [0.9, 2.99, 24.25], [2.66, 1.23, 23.42], [0.89, 6.85, 36.0], [0.9, 9.01, 34.74], [2.66, 6.38, 34.06], [2.66, 10.54, 33.54], [0.9, 7.72, 32.61], [0.9, 10.13, 31.58], [2.66, 7.3, 30.73], [2.66, 11.52, 30.19], [0.9, 8.71, 29.36], [0.9, 11.11, 28.26], [2.66, 8.25, 27.45], [0.9, 6.38, 26.95], [0.9, 9.68, 26.1], [2.66, 5.96, 25.06], [2.66, 9.2, 24.21], [0.9, 7.26, 23.75]], "largest_force_eV_per_A": 0.031}, "notes_on_the_results": {"warnings": ["The joined cell has rearranged, moving an atom of Se in TaSe₃ by 3.2 Å, and another search could end elsewhere.", "The crystals have begun to react or mix, and the values include that. These atoms have lost at least half of their shortest bonds to their own crystal, and are bonded to the other: 1 Se of TaSe₃ (from Ta to Nb)."]}, "run_times": ["structure search with the learned potential PET-MAD and D3 (64 atoms): 134 s on 16 vCPUs (Intel Xeon).", "r²SCAN+rVV10 relaxation of a slab in our DFT code, 3 runs (32 to 64 atoms): 57 to 196 s each on 16 vCPUs (AMD EPYC, Intel Xeon).", "r²SCAN+rVV10 single point of a slab in our DFT code, 3 runs (32 to 64 atoms): 30 to 180 s each on 16 vCPUs (AMD EPYC, Intel Xeon)."]}